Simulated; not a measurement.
{"formula": "Fe3CoNi2", "space_group": "Cmmm", "property": "relaxed structure and formation energy", "method": {"name": "r²SCAN", "program": "dft", "known_error": "On magnetic metals in our tests, it missed measured formation enthalpies by 0.08 eV per atom and volumes by 2% on average. Its competing phases and elements may have used any of our builds. Put on one zero, their energies agreed within 0.13 meV per atom in nine of ten, but about one magnetic run in fifty ended in another state."}, "notes": ["A learned potential took the relaxation's first steps, and DFT finished it. No distortion of lower symmetry was looked for, except any that an order of spins or orbitals brings, so the crystal may be unstable against one.", "The hull is built from a list of measured and predicted phases of these elements, in the same method. Most of those were relaxed by a learned potential and then loosely by DFT, which in a few left the potential's cell as it was.", "In our tests the cohesive energies of 22 transition metals missed by 0.4 eV per atom on average, and a compound carries its elements' errors in proportion.", "The states at the Fermi level are averaged over about 0.1 eV.", "A label such as Fe1 counts that element's sites, in the structure's order.", "The formation energy is relative to ferromagnetic bcc Fe, ferromagnetic fcc Co (lower in r²SCAN than its usual form) and ferromagnetic fcc Ni.", "Our list of phases has no other structure of this formula, so none was compared.", "r²SCAN puts the magnetic metals Cr, Fe and Co too low in energy beside many of their compounds, so one that has been made can seem unstable, most of all where that element is among its competing phases. In our tests, the formation energies of CoSb, Co₂P, Zr₂Co, HfCo₂, FeGe, FeSi and Cr₃Si lay about 0.1 to 0.2 eV per atom above measured ones, but those of Pt's alloys with Cr or Fe (CrPt₃, FePt, FePt₃ and Fe₃Pt) lay about as far below.", "r²SCAN can give a metal moments that are too large, or that the real one lacks, and can choose the wrong order."], "structure": {"cell": {"a": 3.74, "b": 11.223, "c": 6.499}, "sites": [["Fe", "4k", 0, 0, 0.2483], ["Fe", "8n", 0, 0.3323, 0.2433], ["Co", "4i", 0, 0.1636, 0], ["Ni", "2b", 0.5, 0, 0], ["Ni", "2c", 0.5, 0, 0.5], ["Ni", "4j", 0, 0.1676, 0.5]], "relaxed_in": "r²SCAN", "before_relaxation": {"source": "a calculated one from the Alexandria database", "space_group": "Cmmm", "cell": {"a": 3.598, "b": 10.737, "c": 7.041}, "sites": [["Fe", "4k", 0, 0, 0.2489], ["Fe", "8n", 0, 0.333, 0.2482], ["Co", "4i", 0, 0.1657, 0], ["Ni", "2b", 0.5, 0, 0], ["Ni", "2c", 0.5, 0, 0.5], ["Ni", "4j", 0, 0.1665, 0.5]]}}, "values": {"formation_energy_eV_per_atom": -0.067, "energy_above_hull_meV_per_atom": 78, "cohesive_energy_eV_per_atom": 4.74, "band_gap_eV": 0.0, "states_at_fermi_level_per_eV_per_atom": 0.7, "unenhanced_sommerfeld_coefficient_mJ_per_K2_per_mol_of_atoms": 1.65, "density_g_per_cm3": 8.37, "volume_Å3_per_atom": 11.37, "magnetic_order": "ferromagnetic", "kind_of_order_is_decided_in_this_method": true, "net_moment_μB_per_formula_unit": 12.08, "dimensions_of_bonding": 3, "is_polar": false, "nearest_neighbours_Å": {"Fe–Co": 2.44, "Fe–Ni": 2.46}, "neighbours": {"Fe1": "2 Co at 2.44 Å, 6 Ni (2 at 2.47, 2 at 2.48 and 2 at 2.49 Å) and 4 Fe at 2.65 Å [cuboctahedron]", "Fe2": "3 Co (2 at 2.45 and 1 at 2.47 Å), 5 Ni at 2.46 to 2.52 Å and 4 Fe (2 at 2.63 and 2 at 2.65 Å) [cuboctahedron]", "Co": "8 Fe (2 at 2.44, 4 at 2.45 and 2 at 2.47 Å), 2 Ni at 2.62 Å and 2 Co at 2.69 Å [cuboctahedron]", "Ni1": "8 Fe (4 at 2.46 and 4 at 2.47 Å) and 4 Co at 2.62 Å [cuboctahedron]", "Ni2": "8 Fe (4 at 2.48 and 4 at 2.52 Å) and 4 Ni at 2.65 Å [cuboctahedron]", "Ni3": "8 Fe (4 at 2.49 and 4 at 2.51 Å) and 4 Ni (2 at 2.63 and 2 at 2.65 Å) [cuboctahedron]"}, "lowest_mixture_of_other_formulas": [{"formula": "FeNi", "space_group": "P4/mmm", "share_of_atoms": 0.524, "formation_energy_eV_per_atom": -0.105, "structure_is_from": "the Materials Project"}, {"formula": "Fe9Co7", "space_group": "Pm-3m", "share_of_atoms": 0.381, "formation_energy_eV_per_atom": -0.205, "structure_is_from": "the Materials Project"}, {"formula": "FeNi3", "space_group": "Pm-3m", "share_of_atoms": 0.095, "formation_energy_eV_per_atom": -0.13, "structure_is_from": "the Materials Project"}], "energy_above_that_mixture_meV_per_atom": 78}, "run_times": {"relaxation_and_ground_state": ["The learned potential PET-OMat, first guess at the structure, which DFT may not use (12 atoms): 12 s on 4 vCPUs (AMD EPYC).", "r²SCAN single point, 13 runs (12 atoms): from 21 s (240 k-points, light settings) to 86 s (240 k-points, spin-polarised, light settings) on 4 vCPUs (Intel Xeon), summing to 10 min.", "r²SCAN single point, 28 runs (spin-polarised): from 11 s (12 atoms, 320 k-points, light settings) to 2.4 min (48 atoms, 72 k-points, light settings) on 16 vCPUs, summing to 22 min.", "r²SCAN relaxation, 5 runs (spin-polarised): from 18 s (12 atoms, 300 k-points, 6 steps) to 5.0 min (24 atoms, 450 k-points, 6 steps) on 16 vCPUs, summing to 9.4 min.", "r²SCAN single point, with its SCF unconverged (24 atoms, 120 k-points, spin-polarised, light settings): 7.1 min on 16 vCPUs (Intel Xeon).", "r²SCAN single point (24 atoms, 120 k-points, spin-polarised, light settings): 4.3 min on 32 vCPUs (AMD EPYC).", "r²SCAN single point with band energies (12 atoms, 750 k-points, bands at 275 k-points, spin-polarised): 65 s on 16 vCPUs (Intel Xeon).", "Together these used 14 vCPU-hours."]}}